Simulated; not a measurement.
{"material": "amorphous SiO₂/largely crystalline HfO₂ with an oxide layer of 50% Mo and 50% Tm", "family": "dipole layers between amorphous silica and largely crystalline hafnia", "design": {"dopant": "Mo", "codopant": "Tm", "share": 50}, "added_cations_1e14_per_cm2": {"Mo": 3.63, "Tm": 3.63}, "method": "Learned potentials made this structure. NEP89 quenched the two films, and PET-MAD relaxed them, and then, with every mass set to 25 u, melted the middle of the stack at 5000 K, held it at 3200 K for 4.5 ps, cooled it to 1400 K in 9 ps and then to 100 K, and relaxed it. r²SCAN in our DFT code at 500 eV (PAW, Γ point, dipole correction) then relaxed it for up to 12 steps, towards 0.12 eV/Å. Atoms tagged 0 stayed where the potentials put them, and those tagged 2 moved as one body. The undoped stacks' and crystalline oxides' values were calculated beforehand in our DFT code, with the same PAW files. A threshold shift is the vacuum step of a blank, which is the same stack with a layer of HfO₂, less this stack's. The learned potential is poor for open 4f shells, so it melted Lu in place of Tm, and only the DFT relaxation tells the two apart. There Tm is trivalent, with its 4f electrons held in the core, so their levels are left out of the gap.", "check_against_measurements": "This method missed its check: for six elements, differences between mean shifts were 0.32 V off, where 0.25 was allowed and predicting no change gives 0.44. That supports a large change's direction, and not its size. The other quantities are unchecked. No measured shift was compared for Mo. No measured shift was compared for Tm.", "limits": "There is no silicon channel, gate metal or fixed charge, and the layer was put at the interface by hand. The potentials have no explicit long-range electrostatics. PET-MAD's energies favour large dipoles more than r²SCAN's do, so it probably exaggerates differences between layers. The slab's free faces can set its gap. The melt's height is fixed by an assumed volume for each oxide, which the added thickness mostly repeats.", "note": "This is one small glass. Its step scatters from glass to glass by 0.6 to 1.2 V, depending on the layer, so only the mean of many is a prediction. A state's shares are as our DFT code divides it among the atoms, and another division would give other shares.", "caution": "Some of these results are doubtful; see the notes after them.", "zero_of_the_shifts": "The blank only adds HfO₂ to HfO₂, which should shift nothing, yet its vacuum step lies 0.26 ± 0.05 V from that of the stack with no layer, for an unknown cause. So the zero of these shifts is unsure by about that much, and those from the blank were mostly more negative than the measured ones. This layer's mean shift is negative from the blank and positive from the stack with no layer, so the calculation doesn't show which way it moves a threshold.", "threshold_shift_of_all_cells_V": {"mean": -0.023, "standard_error": 0.073, "cells": 126, "mean_from_the_stack_with_no_layer": 0.239}, "r2SCAN": {"vacuum_step_hafnia_less_silica_eV": -1.733, "slab_gap_eV": 2.121, "highest_filled_state_shares": {"O": 0.96, "Si": 0.03, "Hf": 0.0, "Tm": 0.01, "Mo": 0.0}, "lowest_empty_state_shares": {"O": 0.36, "Si": 0.0, "Hf": 0.02, "Tm": 0.02, "Mo": 0.59}, "threshold_shift_V": 0.443, "largest_force_left_eV_per_angstrom": 0.118, "dopants": {"Mo": {"effective_coordination_number": 4.17, "oxygen_bond_angstrom": 1.794, "share_of_its_oxygens_on_Si": 0.06, "share_of_its_oxygens_on_Hf": 0.5}, "Tm": {"effective_coordination_number": 5.09, "oxygen_bond_angstrom": 2.19, "share_of_its_oxygens_on_Si": 0.4, "share_of_its_oxygens_on_Hf": 0.3}}, "Si_O_Si_bridges": 44, "oxygens_on_one_Si": 8, "O_O_bonds": 0}, "structure_from_the_learned_potentials": {"cell_angstrom": [10.5, 10.5, 30.0], "elements": "O Si O Si O O O Si Si Si Si O O O O O O O Si O O O O O O O O Si Si O O O Si Si Si Si O O O O O Si O Si Si O O Si O O O Si Si Si O O Si O O O O O O O O O O Si Si O O Si O O O Hf Hf O O O O Hf Hf O O Hf O O O Hf Hf O Hf O O O O O O Hf Hf Hf O Hf Hf O O O O O O O O O Hf Hf Hf O O O O Hf Hf O O O Hf O O Hf O Hf Hf O Hf O O O O Hf O O O O O O O O O O O O Tm O Mo O O Mo Tm Mo Mo Tm O O O Tm O O O O", "tags": "00011100100010000111001100100010110000110000111000011111110011111011111012211122112222122111112111222211121111111112222122222211112121212212222211111111111111111111111111", "positions_angstrom": [[5.39, 8.342, 5.837], [2.246, 3.444, 5.92], [2.34, 6.485, 7.904], [3.637, 8.996, 10.9], [9.116, 5.193, 10.665], [3.01, 9.152, 19.236], [1.194, 2.421, 5.203], [0.856, 8.887, 6.419], [8.039, 4.208, 9.986], [4.861, 2.137, 6.535], [2.404, 6.354, 6.275], [0.125, 1.775, 7.528], [9.769, 9.415, 10.235], [1.341, 10.381, 5.981], [5.27, 7.155, 8.152], [6.27, 3.005, 6.547], [5.158, 4.375, 8.395], [3.128, 3.967, 9.958], [2.208, 1.049, 10.948], [4.546, 4.76, 15.26], [3.773, 2.955, 5.628], [7.704, 4.504, 8.431], [9.295, 0.825, 12.02], [3.34, 4.754, 12.657], [3.962, 6.274, 5.907], [1.108, 8.76, 8.016], [2.528, 8.093, 10.081], [6.443, 4.4, 7.4], [5.823, 9.786, 6.45], [7.312, 9.922, 5.861], [7.475, 0.187, 10.308], [1.628, 7.661, 5.68], [4.548, 5.154, 13.678], [6.064, 3.304, 11.753], [0.986, 2.712, 8.508], [5.941, 8.342, 9.008], [6.418, 5.698, 6.408], [5.719, 9.681, 8.079], [3.441, 0.097, 10.526], [10.006, 8.863, 12.795], [4.353, 1.982, 8.086], [0.433, 1.247, 6.024], [5.031, 0.62, 5.977], [8.786, 10.09, 6.414], [10.204, 9.985, 11.697], [5.115, 8.531, 10.367], [3.62, 8.865, 12.488], [1.553, 7.498, 8.918], [9.752, 8.802, 6.151], [9.444, 0.815, 5.562], [1.853, 4.984, 5.585], [2.556, 3.927, 11.511], [0.153, 5.129, 10.22], [5.245, 8.622, 17.31], [1.202, 0.051, 11.706], [2.504, 2.345, 11.913], [8.066, 1.423, 11.168], [5.104, 2.646, 10.608], [0.121, 3.906, 9.155], [8.699, 10.322, 8.029], [7.539, 8.252, 9.283], [6.764, 4.501, 10.937], [7.018, 2.074, 12.22], [0.432, 6.591, 9.614], [1.557, 1.698, 9.618], [2.088, 3.343, 7.519], [1.129, 4.689, 11.425], [8.382, 9.641, 9.444], [4.398, 3.208, 9.226], [8.443, 2.631, 10.149], [6.263, 1.727, 14.901], [5.295, 6.881, 6.55], [3.209, 0.189, 14.717], [7.53, 0.457, 24.793], [7.202, 9.207, 22.98], [4.458, 5.851, 20.699], [7.074, 0.503, 19.475], [0.867, 9.405, 15.605], [9.971, 0.462, 24.742], [4.674, 9.213, 22.784], [5.969, 5.714, 19.36], [1.755, 0.274, 19.43], [0.84, 3.957, 23.268], [2.279, 3.956, 24.795], [4.721, 7.462, 24.742], [8.676, 5.707, 24.368], [2.755, 4.315, 17.552], [7.53, 3.957, 24.797], [1.953, 2.207, 22.981], [9.73, 2.194, 20.538], [9.796, 5.621, 20.658], [3.317, 0.516, 20.869], [6.798, 3.804, 19.326], [4.053, 7.89, 16.477], [2.28, 0.456, 24.795], [8.476, 4.105, 20.598], [0.881, 5.739, 19.28], [0.575, 0.466, 21.151], [7.202, 2.208, 22.981], [3.425, 5.706, 24.37], [3.426, 9.206, 24.368], [6.09, 3.958, 23.27], [8.116, 9.24, 19.237], [1.925, 7.52, 19.677], [9.629, 9.204, 20.675], [1.952, 9.207, 22.98], [3.194, 4.254, 20.462], [5.851, 7.612, 21.042], [0.525, 9.028, 19.235], [0.508, 3.853, 21.058], [8.202, 2.255, 19.026], [5.665, 3.944, 21.125], [8.537, 0.554, 20.912], [3.267, 7.51, 21.198], [4.13, 2.392, 20.72], [0.839, 0.457, 23.269], [8.676, 2.208, 24.37], [9.971, 3.962, 24.739], [9.925, 2.214, 22.784], [8.605, 7.31, 20.782], [7.531, 7.457, 24.794], [0.84, 7.457, 23.267], [8.676, 9.207, 24.369], [2.28, 7.456, 24.793], [9.924, 9.216, 22.783], [9.924, 5.716, 22.783], [4.414, 9.263, 20.716], [0.553, 7.434, 21.203], [5.535, 9.243, 18.849], [7.118, 7.463, 19.392], [1.952, 5.706, 22.98], [9.425, 1.87, 17.123], [6.09, 7.457, 23.269], [0.239, 3.422, 18.277], [6.089, 0.456, 23.268], [0.708, 1.716, 15.888], [7.203, 5.706, 22.982], [9.971, 7.462, 24.739], [8.973, 7.892, 16.37], [3.425, 2.206, 24.37], [4.675, 2.213, 22.786], [4.72, 3.961, 24.741], [4.721, 0.459, 24.741], [4.674, 5.716, 22.785], [10.43, 1.114, 18.816], [8.52, 5.973, 18.521], [10.413, 5.605, 16.281], [8.87, 0.555, 15.421], [5.501, 9.875, 16.288], [6.333, 7.401, 17.403], [2.555, 0.386, 17.457], [7.685, 5.696, 15.384], [9.437, 9.111, 14.703], [8.527, 3.382, 16.412], [6.996, 0.32, 15.574], [6.059, 4.098, 17.448], [2.371, 2.293, 19.42], [1.761, 4.027, 18.917], [6.646, 3.829, 15.464], [8.86, 6.144, 16.654], [1.879, 0.338, 15.835], [4.625, 5.729, 17.218], [3.499, 6.42, 18.928], [7.08, 9.458, 14.371], [7.456, 0.678, 17.352], [4.598, 8.616, 14.239], [5.576, 2.111, 19.35], [4.961, 6.686, 13.637], [5.669, 3.992, 13.182], [5.898, 0.208, 21.111]]}, "structure_after_r2SCAN": {"cell_angstrom": [10.5, 10.5, 30.0], "elements": "O Si O Si O O O Si Si Si Si O O O O O O O Si O O O O O O O O Si Si O O O Si Si Si Si O O O O O Si O Si Si O O Si O O O Si Si Si O O Si O O O O O O O O O O Si Si O O Si O O O Hf Hf O O O O Hf Hf O O Hf O O O Hf Hf O Hf O O O O O O Hf Hf Hf O Hf Hf O O O O O O O O O Hf Hf Hf O O O O Hf Hf O O O Hf O O Hf O Hf Hf O Hf O O O O Hf O O O O O O O O O O O O Tm O Mo O O Mo Tm Mo Mo Tm O O O Tm O O O O", "tags": "00011100100010000111001100100010110000110000111000011111110011111011111012211122112222122111112111222211121111111112222122222211112121212212222211111111111111111111111111", "positions_angstrom": [[5.39, 8.342, 5.837], [2.246, 3.444, 5.92], [2.34, 6.485, 7.904], [3.642, 8.942, 10.884], [9.067, 5.204, 10.644], [2.291, 8.215, 19.304], [1.194, 2.421, 5.203], [0.856, 8.887, 6.419], [7.989, 4.197, 10.002], [4.861, 2.137, 6.535], [2.404, 6.354, 6.275], [0.125, 1.775, 7.528], [9.742, 9.365, 10.263], [1.341, 10.381, 5.981], [5.27, 7.155, 8.152], [6.27, 3.005, 6.547], [5.158, 4.375, 8.395], [3.085, 3.908, 9.942], [2.155, 0.965, 10.932], [4.124, 4.171, 15.22], [3.773, 2.955, 5.628], [7.704, 4.504, 8.431], [9.318, 0.838, 11.99], [3.215, 4.637, 12.617], [3.962, 6.274, 5.907], [1.108, 8.76, 8.016], [2.545, 8.065, 10.053], [6.443, 4.4, 7.4], [5.823, 9.786, 6.45], [7.312, 9.922, 5.861], [7.474, 0.163, 10.298], [1.628, 7.661, 5.68], [4.348, 4.798, 13.744], [6.021, 3.191, 11.745], [0.986, 2.712, 8.508], [5.941, 8.342, 9.008], [6.418, 5.698, 6.408], [5.719, 9.681, 8.079], [3.433, 0.048, 10.564], [9.862, 8.851, 12.842], [4.353, 1.982, 8.086], [0.433, 1.247, 6.024], [5.031, 0.62, 5.977], [8.786, 10.09, 6.414], [10.154, 9.946, 11.732], [5.134, 8.522, 10.374], [3.57, 8.666, 12.443], [1.553, 7.498, 8.918], [9.752, 8.802, 6.151], [9.444, 0.815, 5.562], [1.853, 4.984, 5.585], [2.454, 3.83, 11.465], [0.108, 5.132, 10.204], [4.641, 7.81, 17.348], [1.179, -0.061, 11.693], [2.422, 2.261, 11.897], [8.066, 1.395, 11.157], [5.087, 2.593, 10.564], [0.121, 3.906, 9.155], [8.699, 10.322, 8.029], [7.539, 8.234, 9.262], [6.734, 4.439, 11.007], [6.994, 1.986, 12.22], [0.428, 6.592, 9.622], [1.533, 1.653, 9.601], [2.088, 3.343, 7.519], [1.046, 4.632, 11.415], [8.383, 9.619, 9.435], [4.382, 3.2, 9.208], [8.412, 2.628, 10.158], [5.721, 0.879, 14.898], [5.295, 6.881, 6.55], [2.631, -0.528, 14.836], [6.755, -0.491, 24.837], [6.427, 8.259, 23.024], [3.742, 4.913, 20.726], [6.358, -0.427, 19.519], [0.284, 8.567, 15.64], [9.196, -0.486, 24.786], [3.898, 8.265, 22.828], [5.268, 4.788, 19.376], [1.038, -0.658, 19.5], [0.065, 3.009, 23.313], [1.504, 3.008, 24.839], [3.946, 6.513, 24.786], [7.901, 4.759, 24.413], [2.131, 3.359, 17.578], [6.755, 3.009, 24.842], [1.178, 1.259, 23.025], [8.979, 1.263, 20.607], [9.081, 4.687, 20.693], [2.573, -0.423, 20.938], [6.054, 2.85, 19.322], [3.421, 7.12, 16.565], [1.505, -0.492, 24.839], [7.73, 3.225, 20.581], [0.211, 4.78, 19.349], [-0.174, -0.488, 21.209], [6.427, 1.26, 23.026], [2.65, 4.758, 24.414], [2.65, 8.257, 24.413], [5.315, 3.01, 23.314], [7.392, 8.298, 19.313], [1.212, 6.585, 19.734], [8.903, 8.27, 20.724], [1.177, 8.259, 23.024], [2.466, 3.318, 20.519], [5.109, 6.681, 21.07], [-0.201, 8.099, 19.287], [-0.254, 2.904, 21.118], [7.477, 1.328, 19.096], [4.926, 2.998, 21.15], [7.793, -0.386, 20.968], [2.536, 6.558, 21.247], [3.414, 1.437, 20.75], [0.064, -0.491, 23.314], [7.901, 1.259, 24.414], [9.196, 3.014, 24.783], [9.15, 1.266, 22.829], [7.87, 6.367, 20.88], [6.756, 6.509, 24.838], [0.065, 6.509, 23.311], [7.9, 8.259, 24.413], [1.505, 6.507, 24.837], [9.149, 8.268, 22.827], [9.149, 4.768, 22.828], [3.692, 8.339, 20.757], [-0.184, 6.499, 21.24], [4.828, 8.446, 18.879], [6.44, 6.512, 19.467], [1.177, 4.758, 23.024], [8.832, 0.993, 17.189], [5.315, 6.509, 23.313], [-0.411, 2.512, 18.268], [5.314, -0.492, 23.312], [0.118, 0.886, 15.972], [6.428, 4.758, 23.027], [9.196, 6.514, 24.784], [8.488, 7.121, 16.34], [2.65, 1.258, 24.415], [3.9, 1.265, 22.83], [3.945, 3.013, 24.786], [3.946, -0.49, 24.785], [3.899, 4.768, 22.829], [9.73, 0.214, 18.907], [7.924, 5.184, 18.559], [9.85, 4.755, 16.39], [8.374, -0.292, 15.459], [4.999, 9.038, 16.312], [5.701, 6.563, 17.467], [1.892, -0.523, 17.56], [7.19, 4.859, 15.457], [8.914, 8.331, 14.57], [7.88, 2.444, 16.47], [6.51, -0.497, 15.608], [5.389, 3.214, 17.44], [1.675, 1.361, 19.462], [1.108, 3.105, 18.932], [6.098, 3.0, 15.467], [8.323, 5.399, 16.71], [1.264, -0.491, 15.923], [3.99, 4.916, 17.261], [2.787, 5.481, 18.974], [6.623, 8.688, 14.374], [6.932, -0.262, 17.402], [4.091, 8.169, 14.325], [4.839, 1.172, 19.346], [4.777, 6.309, 13.861], [5.498, 3.708, 13.198], [5.144, -0.682, 21.159]]}, "notes_on_the_results": {"known_limit": "Where our DFT code holds a lanthanide's 4f shell in the core, it uses pslibrary's PAW files with an added f projector. That projector was set by agreement with VASP, so a repeat in VASP isn't wholly independent. "}, "run_times": ["melt and quench of 2 cells with the learned potential PET-MAD, 64 runs (170 atoms): 2,460 to 6,256 s each on 4 vCPUs (AMD EPYC, Intel Xeon).", "r²SCAN relaxation in our DFT code, 127 runs (170 atoms): 142 to 1,276 s each on 16 vCPUs (AMD EPYC, Intel Xeon).", "HSE06 single point in our DFT code, 4 runs (170 atoms): 620 to 1,234 s each on 16 vCPUs (AMD EPYC, Intel Xeon)."]}